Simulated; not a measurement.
{"formula": "Sr2FePtO6", "space_group": "P2_1/c", "property": "band gap", "method": {"name": "HSE06, without phonons or spin–orbit coupling", "program": "dft", "known_error": "In our tests on 44 magnetic insulators of 3d metals, HSE06 missed the measured gap, mostly an edge of absorption, by 0.7 eV on average, and was usually too wide."}, "notes": ["Those differ slightly, which adds to the error of any difference between the runs, and can by itself fail a check.", "The least direct gap is taken within one spin.", "HSE06's band edges were sought on its k-mesh, at points where the ground state's bands lie at or near their edges, and where its own levels pointed to a narrower gap. So a place that symmetry doesn't fix is usually taken from those bands, and is only rough.", "HSE06 with spin–orbit coupling isn't set up here for magnets.", "Spin–orbit coupling, which is left out, may change this gap.", "Coordinates of k are in the reciprocal axes of the conventional cell.", "The remaining notes are on the crystal's structure and ground state.", "The magnetic orders were compared without spin–orbit coupling, which is strong on Pt, and can change which is lowest.", "r²SCAN+U can choose the wrong magnetic order, or give one to a crystal that really has none."], "caution": "Some of these results are doubtful; see the notes after them.", "values": {"band_gap_eV": 0.4, "gap_type": "indirect", "valence_top_at": "zone-boundary point k = (0.5, 0.5, −0.5)", "conduction_bottom_at": "near k = (0.33, 0, −0.62)", "least_direct_gap_eV": 0.68, "least_direct_gap_at": "near k = (0.47, 0.27, 0)", "band_gap_with_spin_orbit_eV": null, "sizes_of_the_largest_moments_within_atomic_spheres_μB": {"Fe": 3.98, "Pt": 0.45, "O": 0.21}}, "structure": {"cell": {"a": 5.592, "b": 5.553, "c": 9.651, "beta": 125.39}, "sites": [["Sr", "4e", 0.252, 0.0144, 0.7499], ["Fe", "2a", 0, 0, 0], ["Pt", "2d", 0.5, 0, 0.5], ["O", "4e", 0.2024, 0.0031, 0.2509], ["O", "4e", 0.2555, 0.7282, 0.0252], ["O", "4e", 0.2972, 0.2299, 0.025]], "relaxed_in": "r²SCAN+U (U = 2.5 eV on Fe)", "starting_structure": "a calculated one from the Alexandria database"}, "ground_state": {"method": "r²SCAN+U", "program": "dft", "energy_above_hull_meV_per_atom": 0, "band_gap_eV": 0.0, "band_gap_with_spin_orbit_eV": 0.0, "magnetic_order": "ferromagnetic", "kind_of_order_is_decided_in_this_method": false}, "notes_on_the_results": {"notes": ["Both edges belong to the minority spin.", "HSE06 can hold up moments and open a false gap in a compound of a 4d or 5d metal that is really a metal, as many ruthenates and molybdates are.", "The remaining notes are on the crystal's structure and ground state.", "The magnetic order is undecided, since the lowest states are too close to rank with confidence.", "The crystal comes out as a metal with its U, which suits insulators: a U favours moments, and an order of charges or orbitals that would open a gap can be missed.", "Spin–orbit coupling takes the ground state's density of states at the Fermi level from 0.32 to 0.40 per eV per atom."]}, "run_times": {"this_property": ["HSE06 single point with band energies, 3 runs (20 atoms, 75 k-points, spin-polarised): from 2.8 min (bands at 21 k-points) to 3.5 min (bands at 16 k-points) on 16 vCPUs (AMD EPYC), summing to 9.4 min.", "PBEsol+U single point, 6 runs (20 atoms, 12 k-points, spin-polarised): 11 to 15 s each on 4 vCPUs (AMD EPYC), summing to 76 s.", "PBEsol+U search for the lowest filling of the orbitals (20 atoms, 12 k-points, spin-polarised, light settings): 93 s on 4 vCPUs (AMD EPYC).", "HSE06 single point with band energies (20 atoms, 75 k-points, bands at 16 k-points, spin-polarised): 30 min on 16 vCPUs (AMD EPYC).", "Together these used 11 vCPU-hours."]}}